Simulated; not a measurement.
{"formula": "EuBN2", "space_group": "R-3c", "property": "optical response and colour of a metal", "method": {"name": "r²SCAN", "program": "dft", "known_error": "In our tests on 21 metals, its reflectance near 633 nm missed the measured one by 4 percentage points in the median, but by 19 to 28 in copper, TiN and AuAl₂, and in an earlier test by 38 in VN."}, "notes": ["The spectrum is that of independent particles, without local fields or spin–orbit coupling. The free electrons' damping isn't calculated, but taken as 0.1 eV. The transitions between bands are smeared by 0.1 eV, and their lifetimes, which would smooth peaks and dips, are left out.", "A reflectance is a flat surface's at normal incidence, and the colour is that of its mirror reflection in daylight. They and ε are means over polarisations. The film is free-standing and has that mean ε, and the sunlight is AM1.5G. The sphere is far smaller than the wavelength, and a value for a range is a mean over photon energy. The dip is the lowest clear local minimum from 390 to 750 nm, and its place is only rough.", "These are the figures of the magnetic order that is given, and can change much with that order. The plasma energy and colour can be far off if the moments are false. r²SCAN misplaces the f levels of Eu, so the transitions from or to them are unreliable.", "The remaining notes are on the crystal's structure and ground state.", "r²SCAN can make the volume of a compound of divalent Eu 5% too small. It also binds trivalent Eu too weakly, by about 0.6 eV for each Eu atom beyond its usual error, in our test against measurement.", "r²SCAN can choose the wrong magnetic order in a metal."], "caution": "Some of these results are doubtful; see the notes after them.", "values": {"unscreened_plasma_energy_of_free_electrons_eV": null, "polarisation_of_plasmon_and_onset": "none, as they are those of the mean ε", "lowest_plasmon_eV": null, "interband_onset_eV": null, "reflectance_percent": {"450 nm": 9, "550 nm": 14, "633 nm": 13, "650 nm": 15}, "permittivity_at_633_nm": {"ε1": 2.3, "ε2": 2.4}, "dip_in_reflectance": {"wavelength_nm": 450, "reflectance_percent": 9}, "interband_ε2": {"0.5 eV": 26, "0.75 eV": 15, "1 eV": 7.1, "1.25 eV": 5.8, "1.5 eV": 4.5, "2 eV": 2.1, "3 eV": 0.55, "5 eV": 4.4}, "colour_CIELAB": {"L*": 44, "a*": -9, "b*": 8, "C*": 12}, "sunlight_absorbed_by_an_opaque_piece_percent": 76, "daylight_through_a_10_nm_film_percent": 77, "width_of_hyperbolic_range_eV": 0.0, "absorption_of_a_small_sphere_in_water_um2_per_um3": {"400 to 700 nm": 9.4, "700 to 1350 nm": 13}, "mean_interband_ε2_from_800_to_2500_nm": 10}, "structure": {"cell": {"a": 11.944, "c": 6.933}, "sites": [["Eu", "18e", 0.4499, 0, 0.25], ["B", "18e", 0.1214, 0, 0.25], ["N", "18e", 0.2435, 0, 0.25], ["N", "18e", 0.8762, 0, 0.25]], "relaxed_in": "r²SCAN", "starting_structure": "a measured one from the Crystallography Open Database"}, "ground_state": {"method": "r²SCAN", "program": "dft", "energy_above_hull_meV_per_atom": 0, "magnetic_order": "ferromagnetic"}, "notes_on_the_results": {"notes": ["In this method it is a semimetal, whose few free carriers depend on how the Fermi level is smeared. Their plasma energy comes out about 0.5 eV (0.5 across c and 0.7 along c), which is too rough to count as a value, and the plasmon gets none either.", "Up to 8 eV, the mean ε₂ of the transitions between bands has local peaks of 2.8 at 2.4 eV and 5.6 at 5.4 eV. It is already over 1 at 0.3 eV, the lowest energy that is looked at, so no onset is given. But it falls under 1 higher up. Counting only energies below 5 eV, it stays there longest from 2.71 eV, and that stretch ends at 3.21 eV.", "At 633 nm, depending on the polarisation, it reflects 15% across c and 10% along c, a contrast of 5 points.", "Between 0.5 and 5 eV, a small sphere of it in water absorbs with its most prominent peak at 1.80 eV, where its cross-section for each volume is 15 μm² per μm³ and ε is 1.6 + 4.2i for the polarisation that absorbs most. The sphere's plasmon needs ε₁ near −3.5 and a small ε₂.", "From 0.58 eV to 0.66 eV, ε₁ is negative for one polarisation and positive for another. But to count as hyperbolic it has to be larger in size than ε₂ in both, and no such range is 0.05 eV wide. Within that stretch it comes nearest at 0.62 eV, where ε is 1.4 + 22i across c and −1.3 + 17i along c.", "The remaining notes are on the crystal's structure and ground state.", "Learned potentials relaxed some other structures of this formula and put them higher, and DFT didn't calculate them, so one may still be lower.", "Its Eu has a moment of about 6 μB, which marks it as trivalent, or nearly so. The real trivalent ion has no moment in its ground state, since its orbital moment, which is left out here, cancels its spin. r²SCAN also puts its one empty majority-spin 4f level at or just above the Fermi level, which closes any real gap or makes it far too narrow.", "r²SCAN puts europium's filled 4f states too high, which often closes a gap, and then makes its magnetic order unreliable. In that functional the crystal's electrons nearly fill whole bands, so the real one may well be a semiconductor."]}, "run_times": {"this_property": ["r²SCAN single point with independent-particle optics (24 atoms, 7×7×7 k-mesh, 164 empty bands, spin-polarised): 2.7 h on 16 vCPUs (AMD EPYC)."]}}